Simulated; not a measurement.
{"formula": "Cu2GeS3", "space_group": "Cc", "property": "band gap's change with temperature", "method": {"name": "the non-adiabatic theory of Allen, Heine and Cardona, with r²SCAN's electrons and harmonic phonons from displaced atoms in a supercell, and a learned potential's thermal expansion", "program": "VASP 6.6.1, with our DFT code for the Born charges, the electronic permittivity and the expansion's effect on the gap; UPET 0.3.1 for the learned potentials; phonopy 4.13.0 to test the phonons; and our own scripts for the force constants, the longest polar waves, Fröhlich's estimate and the expansion", "known_error": "In our tests on tetrahedral group IV, III–V and II–VI semiconductors, 12 slopes near 300 K were typically 12% off measurement, mostly too gentle, and 15 zero-point shifts 40% off (most against the values in Miglio et al., arXiv:2011.12765), mostly too large in size, but other crystals may err far more: in LiH the method missed nearly all of the gap's measured fall from 0 to 300 K."}, "notes": ["Each shift, and each change of the cell, is from the static crystal, whose atoms are at rest. A band edge's shift is positive upward in energy. The edges' wave vectors are the ground state's, and a real or warm crystal may order its valleys otherwise. Excitons, spin–orbit coupling and the phonons' anharmonicity are left out.", "The thermal expansion is by the quasi-harmonic approximation to first order, in the learned potential PET-OMAD, on a structure that the potential relaxed and DFT didn't. Its strains are put on the cell that is given, and DFT gives their effect on the gap.", "Such potentials' expansions are typically 10 to 20% off measurement, and sometimes far more, and they often err on which axis expands more.", "The phonons were calculated in one supercell, of 96 atoms and with one wave vector for its electrons, and interpolated to a mesh of 12×12×12, with a correction for longer polar waves.", "The real gap of some compounds of Cu widens with warming. If this is such a crystal, even the slope's sign may be wrong. After our tests, and with our DFT code, this method gave PbTe +0.03 meV/K in all and −0.08 at a fixed lattice, against a measured +0.3 to +0.5 (quoted in arXiv:1809.02643).", "Fröhlich's binding, αħω, is what the field of the polar phonons alone would give a carrier at its band edge, and is only for comparison. Its mass is the square of the mean of √m over directions and over the edge's bands, a polar phonon's energy from the edge.", "The gap at 300 K is the ground state's gap plus the shift, so it has that gap's error.", "The remaining notes are on the crystal's structure and ground state.", "r²SCAN puts Cu's and Ag's filled d levels too high, so such a compound's gap is typically 0.6 to 1.1 eV too narrow, and can close."], "structure": {"cell": {"a": 6.423, "b": 11.211, "c": 6.443, "beta": 109.05}, "sites": [["Cu", "4a", 0, 0.0848, 0], ["Cu", "4a", 0.0043, 0.2521, 0.4993], ["Ge", "4a", 0.02, 0.4126, 0.0186], ["S", "4a", 0.3796, 0.0824, 0.1328], ["S", "4a", 0.3807, 0.2471, 0.6259], ["S", "4a", 0.384, 0.4155, 0.1243]], "relaxed_in": "r²SCAN", "starting_structure": "a calculated one from the Materials Project"}, "values": {"slope_at_300_K_meV_per_K": -0.22, "zero_point_shift_meV": -70, "shift_at_300_K_meV": -103, "change_from_0_to_300_K_meV": -33, "band_gap_at_300_K_in_r²SCAN_eV": 0.33, "by_vibrations_at_a_fixed_lattice": {"slope_at_300_K_meV_per_K": -0.12, "zero_point_shift_meV": -44, "shift_at_300_K_meV": -61}, "by_thermal_expansion": {"slope_at_300_K_meV_per_K": -0.1, "zero_point_shift_meV": -27, "shift_at_300_K_meV": -43}, "valence_edge_at_a_fixed_lattice": {"at": "Γ", "slope_at_300_K_meV_per_K": -0.06, "zero_point_shift_meV": 6, "shift_at_300_K_meV": -12}, "conduction_edge_at_a_fixed_lattice": {"at": "Γ", "slope_at_300_K_meV_per_K": -0.18, "zero_point_shift_meV": -38, "shift_at_300_K_meV": -72}, "frohlich_coupling": {"hole": 0.24, "electron": 0.11}, "frohlich_binding_meV": {"hole": 9, "electron": 4}, "frohlich_mass_m_e": {"hole": 0.76, "electron": 0.14}, "mean_electronic_permittivity": 11.5, "mean_static_permittivity": 13.9, "mean_polar_phonon_meV": 37, "mean_phonon_meV": 26, "rms_displacement_along_one_axis_pm": {"S": {"0 K": 5.0, "300 K": 9.1}, "Cu": {"0 K": 5.2, "300 K": 11.9}, "Ge": {"0 K": 4.1, "300 K": 8.6}}, "volume_change_in_a_learned_potential_percent": {"0 K": 0.67, "300 K": 1.11}, "axes_change_at_300_K_in_a_learned_potential_percent": {"a": 0.5, "b": 0.23, "c": 0.4}}, "measured": ["The measured band gap is 1.59 eV, at an unstated temperature, by exciton photoluminescence, on bulk crystals, taken here to be of the form with space group Cc (Aihara et al., Physica Status Solidi (b), 2017).", "A measured gap includes the effects of vibrations and of spin–orbit coupling, which usually narrow it, and an optical one is lower again by the exciton's binding. Where the gap is indirect, a value that isn't said to be direct or indirect may be the lowest direct gap.", "Measured: band gap 1.59 eV (exciton photoluminescence).", "Measured: band gap 1.65 eV (powder, 295 K, quantum-efficiency edge)."], "ground_state": {"method": "r²SCAN", "program": "our DFT code", "energy_above_hull_meV_per_atom": 9, "band_gap_eV": 0.43, "magnetic_order": "none"}, "notes_on_the_results": {"notes": ["A second learned potential, PET-MAD, gives its own expansion, likewise of a structure that it relaxed, which moves the gap by −25 meV at 0 K and −45 meV at 300 K, with a slope of −0.105 meV/K.", "Halving that mesh moves the shifts at 0 and 300 K by 5 and 3 meV, and the slope by 0.01 meV/K.", "In VASP's runs for the vibrations, the gap between the wave vectors of the ground state's edges is 0.44 eV before any shift."]}, "run_times": {"this_property": ["Our DFT code, r²SCAN single point, 8 runs (12 atoms, 192 k-points): 22 to 48 s each on 4 vCPUs (AMD EPYC), summing to 3.8 min.", "Our DFT code, r²SCAN DFPT permittivity and Born charges with their ground state (12 atoms, 192 k-points, further k-points of its own for the field's response): 94 s on 16 vCPUs (AMD EPYC).", "The learned potential PET-OMAD, relaxation, and quasi-harmonic phonons in supercells (12-atom unit cell): 96 s on 4 vCPUs (AMD EPYC).", "Our DFT code, r²SCAN single point with band energies, 7 runs (12 atoms, 108 k-points, bands at 58 k-points): 7 to 14 s each on 16 vCPUs, summing to 64 s.", "Our DFT code, r²SCAN single point with band energies, 3 runs (12 atoms, 108 k-points): from 14 s (bands at 6 k-points) to 14 s (bands at 8 k-points) on 4 vCPUs (AMD EPYC), summing to 42 s.", "The learned potential PET-MAD, relaxation, and quasi-harmonic phonons in supercells (12-atom unit cell): 2.4 min on 4 vCPUs (AMD EPYC)."]}}